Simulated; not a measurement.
{"formula": "LiSrRhF6", "space_group": "P312", "property": "band gap", "method": {"name": "HSE06, without phonons or spin–orbit coupling, but for the values that name the coupling", "program": "dft", "known_error": "In our tests on 13 compounds of Ru, Rh or Os without moments, to which it gave under 2.3 eV, HSE06's gap was always wider than the measured one, by 0.35 eV on average."}, "notes": ["If this gap lies between the filled and the empty d levels of Rh, excitations within that shell can absorb light far below it.", "HSE06's band edges were sought on its k-mesh, at points where the ground state's bands lie at or near their edges, and where its own levels pointed to a narrower gap. So a place that symmetry doesn't fix is usually taken from those bands, and is only rough.", "The change that spin–orbit coupling makes to the gap is from HSE06 made self-consistent with it.", "Coordinates of k are in the reciprocal axes of the conventional cell."], "values": {"band_gap_eV": 4.67, "gap_type": "indirect, but nearly direct", "valence_top_at": "M", "conduction_bottom_at": "near k = (0.34, 0.31, 0.24)", "least_direct_gap_eV": 4.7, "least_direct_gap_at": "L", "band_gap_with_spin_orbit_eV": 4.57, "gap_type_with_spin_orbit": "direct", "valence_top_with_spin_orbit_at": "near k = (0.33, 0.33, 0.25)", "least_direct_gap_with_spin_orbit_eV": 4.57}, "structure": {"cell": {"a": 5.211, "c": 5.289}, "sites": [["Li", "1a", 0, 0, 0], ["Sr", "1d", "1/3", "2/3", 0.5], ["Rh", "1e", "2/3", "1/3", 0], ["F", "6l", 0.3407, 0.03, 0.7901]], "relaxed_in": "r²SCAN", "starting_structure": "a calculated one from the Alexandria database"}, "ground_state": {"method": "r²SCAN", "program": "dft", "energy_above_hull_meV_per_atom": 2, "band_gap_eV": 2.76, "magnetic_order": "none"}, "run_times": {"this_property": ["HSE06 single point with band energies (9 atoms, 81 k-points, bands at 6 k-points): 17 s on 16 vCPUs (AMD EPYC).", "r²SCAN+SOC single point with band energies (9 atoms, 4×4×4 k-mesh, with a search for the band edges over many further k-points): 5 s on 16 vCPUs (AMD EPYC).", "HSE06+SOC single point with band energies (9 atoms, 81 k-points, bands at 4 k-points): 2.3 min on 16 vCPUs (AMD EPYC).", "Together these used 43 vCPU-minutes."]}}